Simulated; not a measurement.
{"formula": "VRu", "space_group": "Pmma", "property": "relaxed structure and formation energy", "method": {"name": "r²SCAN", "program": "dft", "known_error": "On magnetic metals in our tests, it missed measured formation enthalpies by 0.08 eV per atom and volumes by 2% on average. Its competing phases and elements may have used any of our builds. Put on one zero, their energies agreed within 0.13 meV per atom in nine of ten, but about one magnetic run in fifty ended in another state."}, "notes": ["A learned potential took the relaxation's first steps, and DFT finished it. No distortion of lower symmetry was looked for, except any that an order of spins or orbitals brings, so the crystal may be unstable against one.", "The hull is built from a list of measured and predicted phases of these elements, in the same method. Most of those were relaxed by a learned potential and then loosely by DFT, which in a few left the potential's cell as it was.", "In our tests the cohesive energies of 22 transition metals missed by 0.4 eV per atom on average, and a compound carries its elements' errors in proportion.", "The states at the Fermi level are averaged over about 0.1 eV.", "A label such as V1 counts that element's sites, in the structure's order.", "The formation energy is relative to bcc V and hcp Ru.", "r²SCAN can give a metal moments that are too large, or that the real one lacks, and can choose the wrong order."], "structure": {"cell": {"a": 12.892, "b": 2.906, "c": 4.302}, "sites": [["V", "2e", 0.25, 0, 0.1809], ["V", "4i", 0.0745, 0, 0.6852], ["Ru", "2f", 0.25, 0.5, 0.6779], ["Ru", "4j", 0.0933, 0.5, 0.1823]], "relaxed_in": "r²SCAN", "before_relaxation": {"source": "a calculated one from the Open Quantum Materials Database", "space_group": "Pmma", "cell": {"a": 12.863, "b": 2.92, "c": 4.307}, "sites": [["V", "2e", 0.25, 0, 0.179], ["V", "4i", 0.075, 0, 0.6843], ["Ru", "2f", 0.25, 0.5, 0.6796], ["Ru", "4j", 0.0924, 0.5, 0.1847]]}}, "values": {"formation_energy_eV_per_atom": -0.322, "energy_above_hull_meV_per_atom": 6, "cohesive_energy_eV_per_atom": 5.81, "band_gap_eV": 0.0, "states_at_fermi_level_per_eV_per_atom": 0.44, "unenhanced_sommerfeld_coefficient_mJ_per_K2_per_mol_of_atoms": 1.04, "density_g_per_cm3": 9.4, "volume_Å3_per_atom": 13.43, "magnetic_order": "antiferromagnetic", "kind_of_order_is_decided_in_this_method": true, "net_moment_μB_per_formula_unit": 0.0, "dimensions_of_bonding": 3, "is_polar": false, "nearest_neighbours_Å": {"V–Ru": 2.49, "V–V": 2.5}, "neighbours": {"V1": "8 Ru (4 at 2.49, 2 at 2.59 and 2 at 2.61 Å) and 6 V (2 at 2.91, 2 at 3.11 and 2 at 3.13 Å)", "V2": "6 V (1 at 2.50 and 5 at 2.91 to 3.32 Å) and 8 Ru at 2.60 to 2.69 Å", "Ru1": "8 V (2 at 2.59, 2 at 2.61 and 4 at 2.69 Å) and 6 Ru (2 at 2.91, 2 at 2.94 and 2 at 2.96 Å)", "Ru2": "8 V at 2.49 to 2.67 Å and 5 Ru at 2.87 to 2.96 Å"}, "lowest_mixture_of_other_formulas": [{"formula": "V5Ru3", "space_group": "Cmmm", "share_of_atoms": 0.5, "formation_energy_eV_per_atom": -0.367, "structure_is_from": "Alexandria"}, {"formula": "V3Ru5", "space_group": "Pbam", "share_of_atoms": 0.5, "formation_energy_eV_per_atom": -0.29, "structure_is_by_analogy": true}], "energy_above_that_mixture_meV_per_atom": 6}, "measured": ["Measured on VRu (CsCl type, Pm-3m): band gap 0 eV (a metal, no gap).", "Measured on VRu (Pm-3m): volume 13.37 Å³/atom (diffraction)."], "notes_on_the_results": {"notes": ["Another structure of this formula, one from the Materials Project in space group Pm-3m, lies 10 meV per atom above the crystal.", "The relaxed crystal is itself among the listed phases, one from OQMD."]}, "run_times": {"relaxation_and_ground_state": ["The learned potential PET-OMat, first guess at the structure, which DFT may not use (12 atoms): 6 s on 4 vCPUs (AMD EPYC).", "r²SCAN single point, 4 runs (12 atoms): from 19 s (192 k-points, light settings) to 39 s (192 k-points, spin-polarised, light settings) on 4 vCPUs (Intel Xeon), summing to 2.0 min.", "r²SCAN single point, 9 runs (spin-polarised): from 12 s (24 atoms, 96 k-points, light settings) to 46 s (24 atoms, 288 k-points) on 16 vCPUs (Intel Xeon), summing to 3.2 min.", "r²SCAN relaxation, 2 runs (spin-polarised): 35 s (12 atoms, 216 k-points, 5 steps) and 39 s (24 atoms, 108 k-points, 7 steps) on 16 vCPUs (Intel Xeon).", "r²SCAN single point, 3 runs (12 atoms, 192 k-points, spin-polarised, light settings): 8.0 to 10 min each on 4 vCPUs (Intel Xeon), summing to 27 min.", "r²SCAN single point, 2 runs (24 atoms, 96 k-points, spin-polarised, light settings): 49 to 79 s each on 16 vCPUs (Intel Xeon).", "r²SCAN single point with band energies (24 atoms, 288 k-points, bands at 154 k-points, spin-polarised): 2.0 min on 16 vCPUs (Intel Xeon).", "Together these used 4.2 vCPU-hours."]}}